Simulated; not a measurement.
{"material": "ZrO2 with Si on 6.25% of the cation sites, as a (111) film at -3% biaxial strain", "series": ["Fluorite oxides with 2 Si on cation sites, in a cell of 32 formula units, as a (111) film at -3% strain: the host changes", "ZrO2 with 2 Si on cation sites, in a cell of 32 formula units, as a (111) film: the strain changes", "ZrO2 with 2 X on cation sites, in a cell of 32 formula units, as a (111) film at -3% strain: the element X changes"], "method": "Plane-wave PAW DFT in our DFT code, with static nuclei, in a neutral periodic cell of 32 formula units, Zr30Si2O64. Structures were searched with the learned potential PET-MAD, which also proposed the steps, and relaxed on r²SCAN+rVV10's forces at the k-point (¼, ¼, ¼). Values in r²SCAN, PBEsol and LDA are each relaxed again in that functional, on its own lattice, and HSE06's are single points on the r²SCAN+rVV10 structures. Energies, gaps and charges are taken on four k-points that include Γ, after a search for lower electronic states, which also tries spin in the main method, and in the others if the gap is narrow. A gap is between the last filled and the first empty level there, a defect's included. The smooth cutoff is centred at 570 eV, or 510 eV in HSE06. The film is a bulk cell with no surfaces, whose plane is held at this strain from the same composition's stress-free polar phase (positive is tensile). It can stretch and shear out of that plane. The polar phase's long axis is a, its polar and spacer layers alternate along b, and its polar axis is c. Space groups are those of the pure oxides. Each phase was tested for a plateau by relaxing its atoms further, towards 0.001 eV/Å, and then its cell if they moved, and any fall of over 0.5 meV per formula unit was kept. The cations are in one fixed quasi-random arrangement. Coordinations are Hoppe's effective ones, with their weighted bond lengths. The search for the tetragonal phase leans against forms in which Hf and Zr lose their eighth bond, and of two searches for a sevenfold phase, one that keeps it whole is preferred to one that half collapses. Each rival phase is clamped to the same plane, in the lowest of the orientations that fit it best. The polar phase has the film's named orientation, and is listed again in its own lowest one, which is the fair match for its rivals. Lattices are in the first one's axes. The orientations that are tried follow the pure phase's shape and symmetry, so with dopants or vacancies an untried one can lie lower. The other methods keep the main one's orientations, which needn't be their lowest, as the functionals differ in how far they favour a denser one. A phase that wasn't found may last in an orientation that fits less well. Two cells' levels are lined up by the mean electrostatic potential at their O atoms. There is no vibrational, surface or interface energy.", "known_errors": ["The checks against measurements give mean differences, for r²SCAN+rVV10 unless another method is named. Our marks were set beforehand. A value's is in brackets, and changes between compositions or stresses have to be within 50% of their size, with 80% going the right way.", "The polar phase's lattice constants, against measured ones of HfO2 with Ce, Y or Zr and of ZrO2: 0.6% off on 16 values (mark 1%). This met our marks.", "The HSE06 gap, against a film of Hf0.5Zr0.5O2: 6% too high on 1 value (mark 10%). This met our marks.", "The tetragonal phase's energy over the monoclinic's at 0 K, against the heats of that change in hot HfO2 and ZrO2: 28% too high on 2 values (mark 30%); the change is 98% off. This missed our marks.", "Whether the dopants with which one lab found a high remanent polarisation (Y, La, Sr, Ba, Nd, Sm and Er) favour polar over monoclinic HfO2, at 6.25%, more than those with a low one (Al, Ga, In, Mg, Co and Ni): 42 of 42 pairs go the right way. This met our marks. The order within either group wasn't tested.", "Which way HfO2's phases move with more Y, Sr, Ba, Mg or Ce, against experiment: 5 of 6 go the right way. This met our marks. The wrong one is Mg's.", "Other dopants weren't checked, nor the effects of vacancies or strain.", "VASP's r²SCAN+rVV10 differs by 6% on 23 energies (of 36 meV per formula unit on average).", "In undoped crystals, on 33 energies (of 47 meV per formula unit on average), the differences from the RPA are 6% for r²SCAN+rVV10, 33% for r²SCAN, 13% for PBEsol, 35% for LDA and 50% for HSE06.", "A doped cell's stress-free phases are searched twice, the second time harder. So a lower form may remain.", "Another quasi-random arrangement of the dopants changed 84 energies between phases by 24% on average, and 28 meV per formula unit at most."], "doubts": ["Some of these results are doubtful; see the notes after them."], "energy_over_the_antipolar_phase_meV_per_formula_unit": {"tetragonal (P4₂/nmc)": {"r²SCAN+rVV10": -94.5, "r²SCAN": -96.8, "PBEsol": -85.0, "LDA": -90.8, "HSE06": -99.4, "methods_agree_on_the_sign": "yes"}}, "lowest_of_these": {"r²SCAN+rVV10": "tetragonal", "r²SCAN": "tetragonal", "PBEsol": "tetragonal", "LDA": "tetragonal", "HSE06": "tetragonal", "note": "In r²SCAN+rVV10 a cell that isn't counted as its phase lies lower still: the best-oriented polar start's end."}, "phases": {"polar orthorhombic (Pca2₁)": {"search": "PET-MAD relaxed 1 start, of which 0 kept this phase, and r²SCAN+rVV10 refined 1.", "not_found": "In r²SCAN+rVV10 it relaxed to a structure nearer to the tetragonal phase. It ended 0.25 Å rms from the pure tetragonal phase, with 0 atoms over 0.7 Å from its sites, and 7% of the way to the monoclinic phase. That end lies at -94.5 meV per formula unit from the antipolar phase."}, "monoclinic (P2₁/c)": {"search": "PET-MAD relaxed 2 starts, of which 0 kept this phase, and r²SCAN+rVV10 refined 1.", "not_found": "In r²SCAN+rVV10 it relaxed to a structure nearer to the tetragonal phase. It ended 0.30 Å rms from the pure tetragonal phase, with 4 atoms over 0.7 Å from its sites, and 12% of the way to the monoclinic phase. That end lies at -74.9 meV per formula unit from the antipolar phase."}, "antipolar orthorhombic (Pbca)": {"search": "PET-MAD relaxed 26 starts, of which 26 kept this phase, and r²SCAN+rVV10 refined 4.", "r²SCAN+rVV10": {"a_b_c_A": [5.19, 5.037, 4.98], "angles_deg": [87.6, 88.7, 88.0], "volume_per_cation_site_A3": 32.5, "by_element": {"Si": {"coordination": 4.8, "bond_A": 1.763, "bader_charge_e": 3.29}, "Zr": {"coordination": 6.7, "bond_A": 2.127, "bader_charge_e": 2.68}, "O": {"coordination": 3.1, "bond_A": 2.082, "bader_charge_e": -1.36}}, "mean_stress_in_the_plane_GPa": -8.7}, "r²SCAN": {"a_b_c_A": [5.203, 5.054, 4.995], "angles_deg": [87.5, 88.8, 88.0]}, "PBEsol": {"a_b_c_A": [5.177, 5.027, 4.969], "angles_deg": [87.6, 88.7, 87.9]}, "LDA": {"a_b_c_A": [5.138, 4.967, 4.921], "angles_deg": [88.0, 88.7, 88.1]}, "gap_eV": {"r²SCAN+rVV10": 4.04, "r²SCAN": 4.04, "PBEsol": 3.51, "LDA": 3.4, "HSE06": 5.17}}, "tetragonal (P4₂/nmc)": {"search": "PET-MAD relaxed 19 starts, of which 19 kept this phase, and r²SCAN+rVV10 refined 3.", "r²SCAN+rVV10": {"a_b_c_A": [5.244, 5.047, 5.052], "angles_deg": [86.7, 87.4, 87.3], "volume_per_cation_site_A3": 33.31, "by_element": {"Si": {"coordination": 4.0, "bond_A": 1.668, "bader_charge_e": 3.31}, "Zr": {"coordination": 6.4, "bond_A": 2.133, "bader_charge_e": 2.69}, "O": {"coordination": 3.0, "bond_A": 2.073, "bader_charge_e": -1.36}}, "mean_stress_in_the_plane_GPa": -2.9, "rms_shift_from_the_pure_phase_A": 0.25, "share_of_Hf_and_Zr_with_eight_bonds_of_those_that_vacancies_allow": 0.6}, "r²SCAN": {"a_b_c_A": [5.276, 5.06, 5.065], "angles_deg": [86.7, 87.3, 87.2]}, "PBEsol": {"a_b_c_A": [5.231, 5.039, 5.045], "angles_deg": [86.6, 87.3, 87.2]}, "LDA": {"a_b_c_A": [5.16, 4.999, 5.004], "angles_deg": [86.7, 87.5, 87.5]}, "gap_eV": {"r²SCAN+rVV10": 4.55, "r²SCAN": 4.58, "PBEsol": 4.04, "LDA": 4.03, "HSE06": 5.68}}, "best-oriented polar": {"search": "PET-MAD relaxed 6 starts, of which 0 kept this phase, and r²SCAN+rVV10 refined 1.", "not_found": "In r²SCAN+rVV10 it relaxed to a structure nearer to the tetragonal phase. It ended 0.29 Å rms from the pure tetragonal phase, with 0 atoms over 0.7 Å from its sites, and 16% of the way to the monoclinic phase. That end lies at -105.1 meV per formula unit from the antipolar phase."}, "non-polar orthorhombic (Pbcn)": {"not_found": "It wasn't found without stress, so it wasn't tried as a film."}}, "r²SCAN+rVV10_structure_of_the_polar_start's_end": {"cell_A": [[10.48, 0.294, 0.281], [0.186, 10.089, 0.281], [0.186, 0.294, 10.098]], "fractional_positions": {"Si": "0.9958 0.9870 0.0066; 0.2528 0.5156 0.2717", "Zr": "0.0020 0.0060 0.4997; 0.9889 0.2300 0.2387; 0.9980 0.2385 0.7624; 0.9896 0.4851 0.0078; 0.9925 0.4959 0.5034; 0.9969 0.7501 0.2630; 0.0112 0.7512 0.7687; 0.2590 0.0175 0.2704; 0.2560 0.0067 0.7748; 0.2596 0.2726 0.0395; 0.2504 0.2641 0.5158; 0.2465 0.4966 0.7785; 0.2515 0.7525 0.0152; 0.2373 0.7514 0.5096; 0.4885 0.9980 0.0107; 0.4904 0.9856 0.5133; 0.5122 0.2470 0.2721; 0.4936 0.2501 0.7600; 0.5049 0.5117 0.0043; 0.4980 0.4932 0.5058; 0.4947 0.7443 0.2587; 0.4861 0.7406 0.7447; 0.7436 0.9909 0.2740; 0.7505 0.0092 0.7725; 0.7364 0.2556 0.0061; 0.7549 0.2523 0.5183; 0.7599 0.5045 0.2676; 0.7581 0.5169 0.7649; 0.7540 0.7582 0.0195; 0.7624 0.7619 0.5336", "O": "0.1531 0.1316 0.1441; 0.1045 0.1511 0.3943; 0.1529 0.1302 0.6499; 0.0761 0.0823 0.8960; 0.0954 0.3710 0.1341; 0.1724 0.4203 0.3823; 0.0956 0.3724 0.6284; 0.1440 0.3515 0.8839; 0.1702 0.6303 0.1810; 0.0821 0.6588 0.4252; 0.1510 0.6315 0.6636; 0.1086 0.6145 0.9161; 0.0783 0.8723 0.0973; 0.1399 0.8881 0.3621; 0.0975 0.8711 0.6147; 0.1664 0.8438 0.8530; 0.4038 0.1460 0.1446; 0.3526 0.1172 0.4016; 0.4042 0.1207 0.6482; 0.3361 0.1272 0.9026; 0.3347 0.4169 0.1672; 0.4137 0.3507 0.4141; 0.3444 0.3732 0.6533; 0.3961 0.3757 0.9073; 0.4167 0.6606 0.1065; 0.3388 0.6083 0.3629; 0.3935 0.6297 0.6138; 0.3543 0.6242 0.8755; 0.3342 0.8951 0.1306; 0.3908 0.8629 0.3900; 0.3461 0.8756 0.6360; 0.4059 0.8750 0.8856; 0.6604 0.1308 0.1506; 0.6037 0.1122 0.3986; 0.6517 0.1317 0.6486; 0.5893 0.1409 0.9032; 0.5882 0.3720 0.1278; 0.6592 0.3616 0.3751; 0.5967 0.3707 0.6297; 0.6448 0.3903 0.8797; 0.6587 0.6171 0.1260; 0.5934 0.6057 0.3676; 0.6443 0.6237 0.6263; 0.6077 0.6415 0.8770; 0.5897 0.8857 0.1524; 0.6408 0.8610 0.4013; 0.6042 0.8788 0.6520; 0.6551 0.8968 0.9108; 0.9138 0.0857 0.1110; 0.8524 0.1269 0.3710; 0.9041 0.1293 0.6249; 0.8348 0.1518 0.8642; 0.8447 0.3567 0.1336; 0.9124 0.3755 0.3755; 0.8443 0.3818 0.6300; 0.8959 0.3853 0.8767; 0.9142 0.6076 0.1475; 0.8426 0.6276 0.3925; 0.9024 0.6269 0.6422; 0.8577 0.6396 0.8882; 0.8318 0.8420 0.1718; 0.8941 0.8784 0.4028; 0.8550 0.8728 0.6646; 0.9098 0.8942 0.9154"}}, "notes_on_the_results": {"doubts": ["The cell that is listed as tetragonal is so only on average. It has distorted with the cell's own period, and only 60% of the Hf and Zr that could have eight bonds keep them. An undistorted tetragonal phase would lie higher."]}, "run_times": ["one phase's search with PET-MAD, and its r²SCAN+rVV10 relaxations in our DFT code, 10 runs (96 atoms): 186 to 573 s each on 4 vCPUs (AMD EPYC).", "tighter r²SCAN+rVV10 relaxations of the phases in our DFT code, 3 runs (96 atoms): 64 to 234 s each on 8 vCPUs (Intel Xeon).", "one phase's r²SCAN+rVV10 relaxations in our DFT code as a clamped film, with starts and steps from PET-MAD, 5 runs (96 atoms): 212 to 935 s each on 8 vCPUs (AMD EPYC, Intel Xeon).", "r²SCAN+rVV10 single points in our DFT code, with a search for lower electronic states and Bader charges (96 atoms): 1,129 s on 8 vCPUs (Intel Xeon).", "the phases, bands and saddle relaxed again in r²SCAN, in our DFT code, with steps from PET-MAD (96 atoms): 142 s on 8 vCPUs (Intel Xeon).", "tighter r²SCAN relaxations of the phases in our DFT code (96 atoms): 123 s on 8 vCPUs (Intel Xeon).", "r²SCAN single points in our DFT code, with a search for lower electronic states (96 atoms): 232 s on 8 vCPUs (Intel Xeon).", "the phases, bands and saddle relaxed again in PBEsol, in our DFT code, with steps from PET-MAD (96 atoms): 118 s on 8 vCPUs (Intel Xeon).", "tighter PBEsol relaxations of the phases in our DFT code (96 atoms): 82 s on 8 vCPUs (Intel Xeon).", "PBEsol single points in our DFT code, with a search for lower electronic states (96 atoms): 41 s on 8 vCPUs (Intel Xeon).", "the phases, bands and saddle relaxed again in LDA, in our DFT code, with steps from PET-MAD (96 atoms): 144 s on 8 vCPUs (Intel Xeon).", "tighter LDA relaxations of the phases in our DFT code (96 atoms): 67 s on 8 vCPUs (Intel Xeon).", "LDA single points in our DFT code, with a search for lower electronic states (96 atoms): 39 s on 8 vCPUs (Intel Xeon).", "HSE06 single points in our DFT code, with a search for lower electronic states (96 atoms): 634 s on 16 vCPUs (Intel Xeon)."]}